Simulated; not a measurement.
{"formula": "BaPdZnGa2", "space_group": "I-4m2", "property": "Bader charges", "method": {"name": "r²SCAN, with Bader's analysis of the density", "program": "our DFT code", "known_error": "In our tests on over 100 crystals, our DFT code's and VASP's mean charges of an element differed by 0.01 e in the median, and by about 0.3 e at most, in perchlorates, where our DFT code's match a calculation with all the electrons."}, "notes": ["A Bader charge is not an oxidation state: in a salt it's usually smaller, and in an alloy it also counts how the atoms share the space.", "Our own script averages the atoms' charges, and gives any maximum of the density on a bond between two like atoms of a non-metal or metalloid to those atoms.", "Electrons between the atoms, as in an electride, count as an atom's unless the density has a maximum there."], "values": {"mean_charges_e": {"Ba": 1.26, "Pd": -0.76, "Zn": -0.16, "Ga": -0.17}, "mean_basin_volumes_Å3": {"Ba": 25.9, "Pd": 23.1, "Zn": 18.5, "Ga": 20.9}}, "structure": {"cell": {"a": 4.582, "c": 10.396}, "sites": [["Ba", "2a", 0, 0, 0], ["Pd", "2c", 0, 0.5, 0.25], ["Zn", "2d", 0, 0.5, 0.75], ["Ga", "4e", 0, 0, 0.3635]], "relaxed_in": "r²SCAN", "starting_structure": "a calculated one from the Alexandria database"}, "ground_state": {"method": "r²SCAN", "program": "our DFT code", "energy_above_hull_meV_per_atom": 56, "magnetic_order": "none"}, "run_times": {"this_property": ["Our DFT code, r²SCAN single point with Bader charges (5 atoms, 864 k-points): 24 s on 4 vCPUs (AMD EPYC)."]}}